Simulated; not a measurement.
{"formula": "SrYAlSe4", "space_group": "P2_1/m", "property": "electric field gradients and quadrupole couplings", "method": {"name": "r²SCAN+rVV10", "program": "dft", "known_error": "In our tests on 74 crystals, 83 quadrupole couplings of various elements lay typically 10% from the measured ones, and within 25% four times in five, though small ones can be far off."}, "notes": ["The gradients are for atoms at rest. Vzz is the tensor's principal value of largest size. A coupling is the size of eQVzz/h, for the isotope's tabulated quadrupole moment Q (Stone, IAEA, INDC(NDS)-0833, 2021). A site's number counts its element's sites in the structure's order.", "The remaining notes are on the crystal's structure and ground state.", "The gap in r²SCAN+rVV10 is typically 20 to 30% too narrow, by our tests."], "structure": {"cell": {"a": 6.749, "b": 6.919, "c": 8.263, "beta": 107.14}, "sites": [["Sr", "2e", 0.2408, 0.25, 0.0582], ["Y", "2e", 0.2262, 0.25, 0.5558], ["Al", "2e", 0.7627, 0.25, 0.681], ["Se", "2e", 0.553, 0.25, 0.401], ["Se", "2e", 0.5646, 0.25, 0.87], ["Se", "4f", 0.0067, 0.5068, 0.7316]], "relaxed_in": "r²SCAN+rVV10", "starting_structure": "a calculated one from the Alexandria database"}, "values": {"sites": {"Sr": {"Vzz_1e21_V_per_m2": -3.62, "asymmetry": 0.58, "isotope": "87Sr", "quadrupole_coupling_size_MHz": 26.7, "highest_NQR_line_MHz": 4.33}, "Y": {"Vzz_1e21_V_per_m2": 6.93, "asymmetry": 0.71}, "Al": {"Vzz_1e21_V_per_m2": 0.7, "asymmetry": 0.66, "Vzz_axis": "along b", "isotope": "27Al", "quadrupole_coupling_size_MHz": 2.49, "highest_NQR_line_MHz": 0.698}, "Se1": {"Vzz_1e21_V_per_m2": 8.55, "asymmetry": 0.17}, "Se2": {"Vzz_1e21_V_per_m2": 9.6, "asymmetry": 0.45}, "Se3": {"Vzz_1e21_V_per_m2": 5.11, "asymmetry": 0.46}}}, "ground_state": {"method": "r²SCAN+rVV10", "program": "dft", "energy_above_hull_meV_per_atom": 72, "magnetic_order": "none"}, "notes_on_the_results": {"notes": ["By Löwdin's projections, Al's p orbital along the axis of Vzz holds 0.59 electrons, and the two across it 0.61 each on average. These counts move charge from anions to cations, so they compare only between sites with like neighbours, and to about 0.03 electron. In our tests an imbalance of under 0.2 electron followed the gradient poorly."]}, "run_times": {"this_property": ["r²SCAN+rVV10 single point with electric field gradients (14 atoms, 120 k-points): 13 s on 16 vCPUs (AMD EPYC).", "r²SCAN+rVV10 single point (14 atoms, 120 k-points): 16 s on 16 vCPUs (AMD EPYC).", "Together these used 7.7 vCPU-minutes."]}}